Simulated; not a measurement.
{"formula": "ZrZn11Al", "space_group": "C2/m", "property": "orbital make-up of the electronic states", "method": {"name": "r²SCAN, with Löwdin's projections of the states", "program": "our DFT code", "known_error": "In our tests on 61 crystals, our DFT code and VASP agreed within 0.05 eV on a centre and 1 point on a share nine times in ten, but another choice of orbitals often changes a share by 10 to 60% of itself, and typically moves a centre by 0.1 eV, or by 0.3 for an early metal's d and 0.7 for a metal's p."}, "notes": ["Our DFT code projects the states on free atoms' orbitals, made orthogonal by Löwdin's method, and our own script averages over energy, so counts and shares are approximate.", "A shell's centre is the mean energy of the middle 80% of its filled states, over all its element's atoms, and its marks are the means around their 10% and 90% points. Its count includes its share of the bonds, so a formally empty shell has one too.", "In our tests against measurement (in arXiv:1505.05245 and arXiv:2007.11150), r²SCAN put the d states of Zn and Cd 1.6 to 3.2 eV too high.", "Energies are from the Fermi level, and states are counted down to −17 eV. A shell may have gaps between its marks, so its centre is a mean and needn't be a level. Weight in a distant band can pull a mark far out, and the centre too.", "Densities of states are of both spins, and are converged to about 5%, except beside narrow peaks and in dips. Those at the Fermi level are averaged over about 0.1 eV, so beside a steep edge they take in its tail."], "caution": "Some of these results are doubtful; see the notes after them.", "structure": {"cell": {"a": 5.204, "b": 12.156, "c": 6.573, "beta": 112.9}, "sites": [["Zr", "2a", 0, 0, 0], ["Zn", "2d", 0, 0.5, 0.5], ["Zn", "4e", 0.25, 0.25, 0], ["Zn", "8j", 0.1029, 0.3928, 0.2119], ["Zn", "8j", 0.1767, 0.1768, 0.3513], ["Al", "2c", 0, 0, 0.5]], "relaxed_in": "r²SCAN", "starting_structure": "a calculated one from the Alexandria database"}, "values": {"filled_shells": {"Zr 4d": {"electrons_per_atom": 3.8, "centre_eV": -2.0, "lower_mark_eV": -6.0, "upper_mark_eV": -0.3}, "Zn 3d": {"electrons_per_atom": 10.0, "centre_eV": -8.08, "lower_mark_eV": -8.8, "upper_mark_eV": -7.5}, "Al 3p": {"electrons_per_atom": 3.6, "centre_eV": -4.47, "lower_mark_eV": -8.8, "upper_mark_eV": -1.3}}, "states_at_the_fermi_level_per_eV_per_atom": 0.24, "mean_states_per_eV_per_atom_in_ranges_from_the_fermi_level": {"−1.5 to 0 eV": 0.27, "−0.3 to 0 eV": 0.27, "0 to 0.3 eV": 0.21, "0 to 1.5 eV": 0.3}, "shares_at_the_fermi_level_percent": {"Zr 4d": 38, "Al 3p": 7, "Zn 3d": 2, "the rest": 53}, "states_at_the_fermi_level_per_eV_per_atom_of_its_element": {"Zr 4d": 1.17, "Zn 3d": 0.007, "Al 3p": 0.2}}, "ground_state": {"method": "r²SCAN", "program": "our DFT code", "energy_above_hull_meV_per_atom": 20, "magnetic_order": "none"}, "notes_on_the_results": {"notes": ["Within 1.5 eV of the Fermi level the density of states, per eV and atom and averaged over about 0.1 eV, is highest (0.46) at +1.20 eV. Within 1.5 eV of the Fermi level it is lowest (0.14) at +0.50 eV.", "The rest of the states lies in shells that aren't named, such as most elements' outer s, or in no orbital, as between the atoms. At the Fermi level it is so large that the named shells are a poor description. Most metals' empty p shells aren't projected on, so their neighbours' counts and shares take in part of that weight."]}, "run_times": {"this_property": ["Our DFT code, r²SCAN single point with density of states (13 atoms, 384 k-points, 2,475-point k-mesh for the density of states): 65 s on 16 vCPUs (AMD EPYC)."]}}